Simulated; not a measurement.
{"formula": "BaZrO3", "space_group": "I4/mcm", "property": "point defect", "of": {"defect": "interstitial H"}, "method": {"name": "HSE06 supercell at one k-point, with the atoms held where r²SCAN left them after a search in PBEsol, and corrected for its size", "program": "VASP 6.6.1, with our DFT code for the band gap and the permittivities, and pydefect 0.10.1 for the correction", "known_error": "Hydrogen's levels were 0.09 eV from measured ones on average in eight semiconductors, though in wide gaps it came out deep where a shallow state is also seen."}, "notes": ["Charges from +1 to −1 were calculated, in a supercell of 60 atoms whose images lie 10.3 Å apart. There, at one mean-value k-point, away from Γ, VASP relaxed eleven defect structures with PBEsol, and then, with r²SCAN, the best at each charge that the defect held. A relaxation stops, often at its first step in the second functional, once it is predicted to gain under 4 meV more in the first or 8 meV in the second, and that gain is counted. One that runs out of steps may have up to 50 meV left. The size correction (after Kumagai and Oba) uses a static permittivity of 53.", "Only its likeliest places were calculated, so a lower one may have been missed. Only the nearest neighbours are listed, so longer bonds may be left out.", "The remaining notes are on the crystal's structure and ground state.", "The gap in r²SCAN is typically 20 to 30% too narrow, by our tests."], "caution": "Some of these results are doubtful; see the notes after them.", "values": {"host_band_gap_eV": 4.7, "stable_charges": [1, -1], "transition_levels": [{"charges": "+1/-1", "above_valence_band_eV": 3.98, "below_conduction_band_eV": 0.71}]}, "structure": {"cell": {"a": 5.946, "c": 8.412}, "sites": [["Ba", "4b", 0, 0.5, 0.25], ["Zr", "4c", 0, 0, 0], ["O", "4a", 0, 0, 0.25], ["O", "8h", 0.2429, 0.7429, 0]], "relaxed_in": "r²SCAN", "starting_structure": "a calculated one from the Materials Project"}, "ground_state": {"method": "r²SCAN", "program": "our DFT code", "energy_above_hull_meV_per_atom": 0, "magnetic_order": "none"}, "notes_on_the_results": {"notes": ["VASP then ran HSE06 on two of the defect's structures and on the perfect cell, with the atoms held. Those are the states that were stable in r²SCAN or might become so, and the hybrid hasn't tested any other charge. The valence-band top is the perfect cell's highest level, moved by r²SCAN's step from its k-point to the true top, and the gap of 4.7 eV is HSE06's by our DFT code.", "As the Fermi level rises through the gap, the defect's charge goes from +1 to −1. (+1/−1) lies 3.98 eV above the valence-band top and 0.71 eV below the conduction-band bottom. It takes more than one electron at once (negative U), and there the charge 0 lies 0.71 eV higher by a hydrogen-like estimate.", "Counting from the valence-band top, the study from r²SCAN's energies, in the same gap, has (+1/−1) at 3.90 eV.", "At a charge of +1, it has 1 O at 0.97 Å. At a charge of −1, it has 3 O at 2.11 to 2.45 Å, 2 Zr at 2.18 to 2.21 Å and 2 Ba at 2.47 Å, and one O atom has moved 1.0 Å away from it.", "HSE06 often makes so wide a gap too narrow, by a few tenths of an eV or, in the widest, by over 2 eV, so levels may lie further from one edge or both than is given, and one just inside the true gap may be missed."]}, "run_times": {"this_property": ["Our DFT code, r²SCAN single point, 2 runs (10 atoms): 7 s (75 k-points) and 11 s (245 k-points) on 4 vCPUs (AMD EPYC).", "Our DFT code, HSE06 single point (10 atoms, 75 k-points): 12 s on 16 vCPUs (AMD EPYC).", "Our DFT code, r²SCAN single point with band energies (10 atoms, 5×5×5 k-mesh, bands at 4 k-points): 5 s on 4 vCPUs (AMD EPYC).", "Our DFT code, r²SCAN DFPT Γ-point phonons, permittivity and Born charges with their ground state (10 atoms, 75 k-points, further k-points of its own for the field's response): 11 s on 16 vCPUs (AMD EPYC).", "pydefect, finite-size charge corrections, 15 runs: 2 to 3 s each on 4 vCPUs, summing to 39 s.", "Its runs, timed or not, include those on the perfect crystal, and the semilocal search for the defect's structures."]}}